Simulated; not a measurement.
{"formula": "Bi2AuO5", "space_group": "P4/ncc", "property": "Mössbauer parameters", "of": {"nucleus": "197Au"}, "method": {"name": "r²SCAN", "program": "dft", "known_error": "Those of linear gold(I) were 11 to 38% too small, and those of square-planar gold(III) up to 1.9 mm/s off, most of all where the measured one is near zero."}, "notes": ["Spin–orbit coupling is left out, which can move the gradients at and beside Bi and Au. In our tests it moved some heavy elements' by next to nothing, and Bi's in Bi₂Se₃ by over half."], "structure": {"origin_choice": 2, "cell": {"a": 8.665, "c": 5.772}, "sites": [["Bi", "8f", 0.1026, 0.8974, 0.25], ["Au", "4c", 0.25, 0.25, 0.102], ["O", "4b", 0.75, 0.25, 0], ["O", "16g", 0.0358, 0.171, 0.1151]], "relaxed_in": "r²SCAN", "starting_structure": "a calculated one from the Materials Project"}, "values": {"sites": {"Au": {"isomer_shift_mm_per_s": null, "quadrupole_splitting_mm_per_s": 0.13, "Vzz_1e21_V_per_m2": 1.26, "asymmetry": 0, "Vzz_axis": "along c"}}}, "ground_state": {"method": "r²SCAN", "program": "dft", "energy_above_hull_meV_per_atom": 27, "magnetic_order": "none"}, "notes_on_the_results": {"notes": ["The parameters are for atoms at rest. Velocities are for the γ ray of 77.3 keV. The splitting has the sign of eQVzz, for the ground level's tabulated quadrupole moment Q of +547 mb (Stone, IAEA, INDC(NDS)-0833, 2021).", "At Au the isomer shift comes out as +2.03 mm/s.", "By Löwdin's projections in the DFT code, Au's d orbitals hold 8.96 electrons, and dxy + dx²−y² − (dxz + dyz)/2 − dz² is −0.72, with z along the axis of Vzz. These counts move charge from anions to cations, so they compare only between sites with like neighbours, and to about 0.03 electron. A positive imbalance makes Vzz more positive, but uneven p orbitals, which aren't counted, often outweigh it.", "The isomer shift is against a source in Pt, from the density at the nucleus by a straight line that is fitted to the measured shifts of 12 sites. It misses those by nearly a fifth of their range, so the shift isn't given as a value.", "The remaining notes are on the crystal's structure and ground state.", "The ground state's Fermi level lies about 0.6 eV below a gap of about 1.1 eV, with 4 holes between them for every 32 atoms."]}, "run_times": {"this_property": ["r²SCAN single point with electric field gradients (32 atoms, 250 k-points): 56 s on 4 vCPUs (Intel Xeon).", "r²SCAN single point with electric field gradients on a coarser k-mesh as a check (32 atoms, 175 k-points): 42 s on 4 vCPUs (Intel Xeon).", "r²SCAN single point (32 atoms, 192 k-points): 44 s on 16 vCPUs (Intel Xeon).", "Together these used 18 vCPU-minutes."]}}